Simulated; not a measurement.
{"formula": "C7H5N3O", "space_group": "P2_1/c", "property": "relaxed structure and formation energy", "method": {"name": "r²SCAN+rVV10", "program": "dft", "known_error": "On molecular and organic crystals with hydrogen in our tests, none with a Hubbard U, it put 14 formation energies 0.1 eV per atom below their measured enthalpies, and made volumes 5% too small, on average. Its competing phases and elements may have used any of our builds. Put on one zero, their energies agreed within 0.13 meV per atom in nine of ten, but about one magnetic run in fifty ended in another state."}, "notes": ["The hull is built from a list of measured and predicted phases of these elements, in the same method. Most of those were relaxed by a learned potential and then loosely by DFT, which in a few left the potential's cell as it was.", "The formation energy leaves out zero-point energy, which matters with so much hydrogen.", "An organic compound can lie far above the hull and still keep, since its bonds change only over high barriers.", "The groups are judged by their atoms' distances, and leave out bonds to metals.", "A label such as C1 counts that element's sites, in the structure's order.", "The formation energy is relative to graphite, H₂ molecules, O₂ molecules and N₂ molecules.", "Our list of phases has no other structure of this formula, so none was compared.", "The gap in r²SCAN+rVV10 is typically 20 to 30% too narrow, by our tests."], "values": {"formation_energy_eV_per_atom": 0.056, "energy_above_hull_meV_per_atom": 379, "cohesive_energy_eV_per_atom": 5.12, "band_gap_eV": 2.63, "gap_is_direct": true, "least_direct_gap_eV": 2.63, "density_g_per_cm3": 1.54, "volume_Å3_per_atom": 9.9, "magnetic_order": "none", "covalent_groups_of_non_metals_per_formula_unit": {"C7H5N3O": 1}, "dimensions_of_bonding": 1, "is_polar": false, "nearest_neighbours_Å": {"C–H": 1.08, "H–O": 1.09, "C–N": 1.16, "C–C": 1.38}, "neighbours": {"C1 and C3": "1 H at 1.08 Å, 1 N at 1.34 Å and 1 C at 1.38 Å (N–C–C 123°)", "C2 and C4": "1 H at 1.08 Å and 2 C at 1.38 to 1.40 Å (C–C–C 119°)", "C5": "3 C (2 at 1.40 and 1 at 1.46 Å)", "C6": "1 N at 1.30 Å and 2 C at 1.43 and 1.46 Å", "C7": "1 N at 1.16 Å and 1 C at 1.43 Å (N–C–C 178°)", "H1, H2, H3 and H4": "1 C at 1.08 Å", "H5": "1 O at 1.09 Å and 1 N at 1.45 Å", "O": "1 H at 1.09 Å and 1 N at 1.33 Å", "N1": "2 C at 1.34 Å (C–N–C 119°) and 1 H at 1.45 Å", "N2": "1 C at 1.16 Å", "N3": "1 C at 1.30 Å and 1 O at 1.33 Å (C–N–O 115°)"}, "lowest_mixture_of_other_formulas": [{"formula": "NH4CH2O2N", "space_group": "Ibam", "share_of_atoms": 0.344, "formation_energy_eV_per_atom": -0.731, "structure_is_from": "the Materials Project"}, {"formula": "C", "share_of_atoms": 0.344}, {"formula": "C3H6N6", "space_group": "P2_1/c", "share_of_atoms": 0.312, "formation_energy_eV_per_atom": -0.23}], "energy_above_that_mixture_meV_per_atom": 379}, "structure": {"cell": {"a": 3.611, "b": 13.691, "c": 12.813, "beta": 90.46}, "sites": [["C", "4e", 0.0491, 0.1466, 0.3857], ["C", "4e", 0.0505, 0.6656, 0.5503], ["C", "4e", 0.1033, 0.2362, 0.0138], ["C", "4e", 0.1075, 0.7122, 0.1836], ["C", "4e", 0.1596, 0.6911, 0.6515], ["C", "4e", 0.3265, 0.6179, 0.7206], ["C", "4e", 0.3931, 0.5219, 0.6815], ["H", "4e", 0.0941, 0.0711, 0.3637], ["H", "4e", 0.0864, 0.5923, 0.5204], ["H", "4e", 0.1948, 0.2185, 0.0922], ["H", "4e", 0.1919, 0.6882, 0.2606], ["H", "4e", 0.3136, 0.1078, 0.5608], ["O", "4e", 0.4211, 0.0699, 0.6295], ["N", "4e", 0.153, 0.1715, 0.4827], ["N", "4e", 0.4569, 0.0551, 0.149], ["N", "4e", 0.4276, 0.6418, 0.8149]], "relaxed_in": "r²SCAN+rVV10", "before_relaxation": {"source": "a measured one from the Crystallography Open Database", "space_group": "P2_1/c", "cell": {"a": 3.728, "b": 13.938, "c": 13.008, "beta": 90.47}, "sites": [["C", "4e", 0.0299, 0.1456, 0.3893], ["C", "4e", 0.0567, 0.6684, 0.5495], ["C", "4e", 0.0917, 0.2383, 0.0142], ["C", "4e", 0.1237, 0.7109, 0.1791], ["C", "4e", 0.1703, 0.6938, 0.6485], ["C", "4e", 0.3328, 0.621, 0.7174], ["C", "4e", 0.3811, 0.5238, 0.6798], ["H", "4e", 0.06, 0.081, 0.3676], ["H", "4e", 0.0805, 0.6042, 0.5261], ["H", "4e", 0.1643, 0.2203, 0.0817], ["H", "4e", 0.196, 0.6909, 0.2459], ["H", "4e", 0.3008, 0.0912, 0.5857], ["O", "4e", 0.4167, 0.07, 0.6365], ["N", "4e", 0.1375, 0.1701, 0.485], ["N", "4e", 0.4229, 0.0527, 0.1484], ["N", "4e", 0.4403, 0.6452, 0.809]]}}, "measured": ["The calculation began from the structure of COD 4506171 (Marcano et al., Crystal Growth & Design, 2012, doi:10.1021/cg3000763)."], "notes_on_the_results": {"notes": ["DFT reaches this structure both by itself and after a learned potential has taken the relaxation's first steps. No distortion of lower symmetry was looked for, except any that an order of spins or orbitals brings, so the crystal may be unstable against one.", "Its volume ends 6% smaller than in the measured structure from which it began. The calculation leaves out thermal and zero-point expansion.", "The strongest bonds, judged by their lengths, form chains, and the shortest contact between those is H–H at 2.39 Å. Between atoms other than H it is C–N at 3.28 Å.", "No moments survive from a start with parallel spins.", "The band gap is direct, at the zone-boundary point k = (0.5, 0, 0). Here k is in the reciprocal axes of the conventional cell."]}, "run_times": {"relaxation_and_ground_state": ["The learned potential PET-MAD, first guess at the structure, which DFT may not use (64 atoms): 40 s on 4 vCPUs (AMD EPYC).", "r²SCAN+rVV10 single point, 2 runs (64 atoms, 12 k-points, spin-polarised): 11 to 19 s each on 16 vCPUs.", "r²SCAN+rVV10 relaxation, 4 runs (64 atoms): from 13 s (64 k-points, 2 steps) to 53 s (12 k-points, 17 steps) on 16 vCPUs, summing to 1.9 min.", "r²SCAN+rVV10 single point with band energies, 3 runs (64 atoms, 20 k-points): from 20 s (bands at 15 k-points) to 36 s (bands at 57 k-points) on 16 vCPUs (Intel Xeon), summing to 80 s.", "Together these used 62 vCPU-minutes."]}}